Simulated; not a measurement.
{"formula": "YRh2B2C", "space_group": "I4/mmm", "property": "optical response and colour of a metal", "method": {"name": "r²SCAN", "program": "dft", "known_error": "In our tests on 21 metals, its reflectance near 633 nm missed the measured one by 4 percentage points in the median, but by 19 to 28 in copper, TiN and AuAl₂, and in an earlier test by 38 in VN."}, "notes": ["The spectrum is that of independent particles, without local fields or spin–orbit coupling. The free electrons' damping isn't calculated, but taken as 0.1 eV. The transitions between bands are smeared by 0.1 eV, and their lifetimes, which would smooth peaks and dips, are left out.", "A reflectance is a flat surface's at normal incidence, and the colour is that of its mirror reflection in daylight. They and ε are means over polarisations. The film is free-standing and has that mean ε, and the sunlight is AM1.5G. The sphere is far smaller than the wavelength, and a value for a range is a mean over photon energy.", "The lowest plasmon is taken as the first energy at which ε₁ rises through zero with an ε₂ under 2, or under 5 if that zero is sharp. The strongest peak of energy loss can lie far higher. Over 8 eV ε₁ often grazes zero, so the plasmon can be many eV wide, and another zero could have counted. Its energy hasn't been tested against measurement."], "structure": {"cell": {"a": 3.769, "c": 10.343}, "sites": [["Y", "2a", 0, 0, 0], ["Rh", "4d", 0, 0.5, 0.25], ["B", "4e", 0, 0, 0.3555], ["C", "2b", 0, 0, 0.5]], "relaxed_in": "r²SCAN", "starting_structure": "a calculated one from the Materials Project"}, "values": {"unscreened_plasma_energy_of_free_electrons_eV": 4.7, "least_unscreened_plasma_energy_over_polarisations_eV": 4.37, "polarisation_of_plasmon_and_onset": "none, as they are those of the mean ε", "lowest_plasmon_eV": 14.46, "interband_onset_eV": null, "reflectance_percent": {"450 nm": 51, "550 nm": 50, "633 nm": 50, "650 nm": 50}, "permittivity_at_633_nm": {"ε1": 2.8, "ε2": 18}, "interband_ε2": {"0.5 eV": 21, "0.75 eV": 24, "1 eV": 26, "1.25 eV": 22, "1.5 eV": 19, "2 eV": 18, "3 eV": 15, "5 eV": 7.4}, "colour_CIELAB": {"L*": 76, "a*": 0, "b*": -1, "C*": 1}, "sunlight_absorbed_by_an_opaque_piece_percent": 45, "daylight_through_a_10_nm_film_percent": 25, "width_of_hyperbolic_range_eV": 0.0, "absorption_of_a_small_sphere_in_water_um2_per_um3": {"400 to 700 nm": 16, "700 to 1350 nm": 6.6}, "mean_interband_ε2_from_800_to_2500_nm": 23}, "ground_state": {"method": "r²SCAN", "program": "dft", "energy_above_hull_meV_per_atom": 0, "magnetic_order": "none"}, "notes_on_the_results": {"notes": ["The free electrons' plasma energy is 4.70 eV (4.9 across c and 4.4 along c). The mean ε₁ first rises through zero at 1.47 eV, but with an ε₂ of 20 that is too damped to count as a plasmon. The lowest zero that is sharp, or has little loss, is the plasmon at 14.46 eV.", "Up to 8 eV, the mean ε₂ of the transitions between bands has a local peak of 27 at 0.9 eV. It is already over 1 at 0.3 eV, the lowest energy that is looked at, so no onset is given. A clear window, in which it stays under 1 just above the plasmon, is looked for only where the plasmon lies under 5 eV.", "The absorption of a small sphere of it in water has no strong, clear peak between 0.5 and 5 eV, but rises to 53 μm² per μm³ by 5 eV. The sphere's plasmon needs ε₁ near −3.5 and a small ε₂.", "From 3.38 eV to 5.07 eV, ε₁ is negative for one polarisation and positive for another, and that is the widest of several such stretches. But to count as hyperbolic it has to be larger in size than ε₂ in both, and no such range is 0.05 eV wide. Within that stretch it comes nearest at 4.36 eV, where ε is 3.5 + 7.3i across c and −2.7 + 5.5i along c."]}, "run_times": {"this_property": ["r²SCAN single point with independent-particle optics (6 atoms, 864 k-points, 40 empty bands): 3.9 min on 4 vCPUs (Intel Xeon)."]}}